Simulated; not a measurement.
{"formula": "Ca3Y3Pd4", "space_group": "Amm2", "property": "relaxed structure and formation energy", "method": {"name": "r²SCAN", "program": "dft", "known_error": "On alloys and other crystals with few anions or none in our tests, it missed measured formation enthalpies by 0.05 eV per atom and volumes by 1.5% on average. Its competing phases and elements may have used any of our builds. Put on one zero, their energies agreed within 0.13 meV per atom in nine of ten, but about one magnetic run in fifty ended in another state."}, "notes": ["A learned potential took the relaxation's first steps, and DFT finished it. No distortion of lower symmetry was looked for, except any that an order of spins or orbitals brings, so the crystal may be unstable against one.", "The hull is built from a list of measured and predicted phases of these elements, in the same method. Most of those were relaxed by a learned potential and then loosely by DFT, which in a few left the potential's cell as it was.", "In our tests the cohesive energies of 22 transition metals missed by 0.4 eV per atom on average, and a compound carries its elements' errors in proportion.", "The states at the Fermi level are averaged over about 0.1 eV.", "A label such as Ca1 counts that element's sites, in the structure's order.", "The formation energy is relative to fcc Ca, hcp Y (ferromagnetic in r²SCAN, unlike the real metal; the moments lower that metal by about 40 meV per Y atom) and fcc Pd (ferromagnetic in r²SCAN, unlike the real metal; the moments lower that metal by about 10 meV per Pd atom).", "Our list of phases has no other structure of this formula, so none was compared."], "structure": {"cell": {"a": 3.972, "b": 10.973, "c": 11.279}, "sites": [["Ca", "2a", 0, 0, 0], ["Ca", "4e", 0.5, 0.2467, 0.0917], ["Y", "2a", 0, 0, 0.6834], ["Y", "4d", 0, 0.1597, 0.3432], ["Pd", "2b", 0.5, 0, 0.2208], ["Pd", "2b", 0.5, 0, 0.4788], ["Pd", "4e", 0.5, 0.1358, 0.8338]], "relaxed_in": "r²SCAN", "before_relaxation": {"source": "a guess, made by putting other elements into a known structure and scaling its cell", "space_group": "Amm2", "cell": {"a": 4.055, "b": 10.981, "c": 11.196}, "sites": [["Ca", "2a", 0, 0, 0], ["Ca", "4e", 0.5, 0.2447, 0.0851], ["Y", "2a", 0, 0, 0.677], ["Y", "4d", 0, 0.1628, 0.3363], ["Pd", "2b", 0.5, 0, 0.2098], ["Pd", "2b", 0.5, 0, 0.4711], ["Pd", "4e", 0.5, 0.1331, 0.8319]]}}, "values": {"formation_energy_eV_per_atom": -0.674, "energy_above_hull_meV_per_atom": 48, "cohesive_energy_eV_per_atom": 4.18, "band_gap_eV": 0.0, "states_at_fermi_level_per_eV_per_atom": 0.68, "unenhanced_sommerfeld_coefficient_mJ_per_K2_per_mol_of_atoms": 1.59, "density_g_per_cm3": 5.49, "volume_Å3_per_atom": 24.58, "magnetic_order": "none", "dimensions_of_bonding": 3, "is_polar": true, "nearest_neighbours_Å": {"Pd–Pd": 2.91, "Y–Pd": 2.99, "Ca–Pd": 3.02}, "neighbours": {"Ca1": "6 Pd (4 at 3.11 and 2 at 3.19 Å), 4 Ca at 3.51 Å and 1 Y at 3.57 Å", "Ca2": "4 Pd at 3.02 to 3.15 Å, 2 Ca at 3.51 Å and 6 Y (2 at 3.57 and 4 at 3.59 Å)", "Y1": "6 Pd (4 at 3.01 and 2 at 3.05 Å) and 5 Ca at 3.57 Å", "Y2": "6 Pd (2 at 2.99, 2 at 3.00 and 2 at 3.06 Å), 1 Y at 3.51 Å and 4 Ca at 3.59 Å", "Pd1 and Pd3": "1 Pd at 2.91 to 2.98 Å, 4 Y at 2.99 to 3.01 Å and 4 Ca at 3.02 to 3.19 Å", "Pd2": "1 Pd at 2.91 Å, 6 Y (2 at 3.05 and 4 at 3.06 Å) and 2 Ca at 3.06 Å"}, "lowest_mixture_of_other_formulas": [{"formula": "YPd", "space_group": "Cmcm", "share_of_atoms": 0.6, "formation_energy_eV_per_atom": -0.921, "structure_is_from": "the Materials Project"}, {"formula": "Ca3Pd", "space_group": "Pnma", "share_of_atoms": 0.4, "formation_energy_eV_per_atom": -0.424, "structure_is_from": "the Materials Project"}], "energy_above_that_mixture_meV_per_atom": 48}, "notes_on_the_results": {"notes": ["No lower state came from starting with parallel or opposed spins."]}, "run_times": {"relaxation_and_ground_state": ["The learned potential PET-MAD, first guess at the structure, which DFT may not use (10 atoms): 20 s on 4 vCPUs (AMD EPYC).", "r²SCAN single point, 9 runs (10 atoms): from 19 s (180 k-points, light settings) to 75 s (350 k-points) on 4 vCPUs (Intel Xeon), summing to 7.5 min.", "r²SCAN single point, 4 runs (spin-polarised, light settings): from 19 s (10 atoms, 168 k-points) to 1.7 min (20 atoms, 96 k-points) on 16 vCPUs (Intel Xeon), summing to 4.2 min.", "r²SCAN relaxation, 2 runs (10 atoms): 28 s (350 k-points, 4 steps) and 33 s (160 k-points, 6 steps) on 16 vCPUs (Intel Xeon).", "r²SCAN single point with band energies (10 atoms, 180 k-points, bands at 166 k-points): 24 s on 16 vCPUs (Intel Xeon).", "Together these used 2.0 vCPU-hours."]}}